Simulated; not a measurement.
{"formula": "MnI2F2", "space_group": "Cmmm", "property": "band gap", "method": {"name": "HSE06, without phonons or spin–orbit coupling", "program": "dft", "known_error": "In our tests HSE06 left no gap in two magnets that are measured to have one of about 1 eV or more."}, "notes": ["The calculation keeps the crystal's symmetry, so it could miss a gap that needs orbitals or charges to order, or atoms to pair.", "The remaining notes are on the crystal's structure and ground state.", "r²SCAN+U+rVV10 can choose the wrong magnetic order, or give one to a crystal that really has none."], "caution": "The crystal's structure or ground state is in some doubt; see the notes after the results.", "structure": {"cell": {"a": 6.465, "b": 8.261, "c": 4.145}, "sites": [["Mn", "2a", 0, 0, 0], ["I", "4j", 0, 0.2465, 0.5], ["F", "4g", 0.2745, 0, 0]], "relaxed_in": "r²SCAN+U+rVV10 (U = 1.7 eV on Mn)", "starting_structure": "a calculated one from the Open Quantum Materials Database"}, "values": {"band_gap_eV": 0.0, "sizes_of_the_largest_moments_within_atomic_spheres_μB": {"Mn": 3.17}}, "ground_state": {"method": "r²SCAN+U+rVV10", "program": "dft", "energy_above_hull_meV_per_atom": 341, "band_gap_eV": 0.0, "band_gap_with_spin_orbit_eV": 0.0, "magnetic_order": "antiferromagnetic"}, "notes_on_the_results": {"notes": ["The bands touch, cross or nearly do, so any gap is under 0.05 eV.", "The band edges aren't followed once the gap has closed, so how far the bands overlap or have crossed is unknown.", "The remaining notes are on the crystal's structure and ground state.", "The crystal's relaxation began in space group Immm with 10 atoms in the primitive cell, and ended within 0.03 Å of the higher symmetry of space group Cmmm.", "The crystal comes out as a metal with its U, which suits insulators: a U favours moments, and an order of charges or orbitals that would open a gap can be missed."]}, "run_times": {"this_property": ["HSE06 single point with band energies, 2 runs (10 atoms, 80 k-points, bands at 5 k-points, spin-polarised): 60 to 71 s each on 16 vCPUs (Intel Xeon).", "PBEsol+U single point, 2 runs (10 atoms, 12 k-points, spin-polarised): 5 to 6 s each on 4 vCPUs (Intel Xeon).", "PBEsol+U search for the lowest filling of the orbitals (10 atoms, 12 k-points, spin-polarised, light settings): 11 s on 4 vCPUs (Intel Xeon).", "Together these used 36 vCPU-minutes."]}}